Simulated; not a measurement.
{"property": "core-level binding energies and their shifts (XPS)", "surface": "hydroxylated wurtzite ZnO(0001), with 5.6 bridging OH per nm²", "species": "What this step leaves on the surface.", "step": "Surface group's replacement, on hydroxylated wurtzite ZnO(0001), with 5.6 bridging OH per nm²: AcOH replaces a surface OH with OAc, releasing H₂O", "equation": "OH* + AcOH → OAc* + H₂O", "notation": "A star marks what is bound to the surface.", "molecules": ["AcOH, acetic acid", "H₂O, water"], "series": ["Core levels after a step on several surfaces: AcOH replaces a surface OH with OAc, releasing H₂O, changing the surface", "Core levels after a step on hydroxylated wurtzite ZnO(0001), with 5.6 bridging OH per nm²: HY replaces a surface OH with Y, releasing H₂O, changing the molecule HY"], "slab": "The slab was cut from the bulk crystal, with 4 bilayers, of which the lowest 2 are held. It has one OH for every two top Zn, at places that were sought with the learned potential PET-MAD and ranked in r²SCAN+rVV10. Its back has H on half of the O, which fills its bands. Here its cell has 55 O, 48 Zn, 14 H and 2 C in all, on 1.08 nm², which makes 0.92 of the added species per nm². The slab is undoped, so the field of the crystal's spontaneous polarisation isn't screened by carriers.", "definition": "A binding energy is the energy that takes one electron out of that atom's core shell, with the other electrons relaxed and the nuclei held, as in the main line of an X-ray photoelectron spectrum (XPS). It counts from the clean face's vacuum level, with the substrate's own lines held where they are on the clean face, as spectra are aligned in practice. A measured spectrum counts from the sample's Fermi level, and so lies several eV lower, so it's the distances between the lines here, the substrate's included, that compare with one. A shift is this line less the other, so that a positive one is a higher binding energy. Its initial-state part is the change in the depth of the shell's Kohn–Sham level without a hole, and its final-state part is the rest, which is negative where the hole is better screened. Satellites, multiplets and vibrations are left out.", "method": "Plane-wave PAW DFT in VASP 6.6.1, in r²SCAN, HSE06 and PBEsol, all on that one structure, with a cutoff of 450 eV, real-space projectors, Gaussian smearing of 0.05 eV, the Γ point, and the Coulomb kernel cut off across the vacuum. The PAW files are O, Zn, H and C. Each energy is the difference of two self-consistent total energies, with and without the hole (ΔSCF). The hole is spherical and has no spin, and the rest of the core is frozen. The runs have no spin. The electron leaves the slab. Our own classical correction turns the thin slab, with a hole in every cell, into a thick solid with one hole. It treats the hole as a charge in a layered dielectric (after Komsa and Pasquarello, Phys. Rev. Lett. 110, 095505, 2013), whose permittivity is the slab's own answer to a field in r²SCAN. With a hole the bands' fillings are held, with few or no empty bands, so VASP's warnings of too few bands and of their order are expected. The energy is minimised until a step gains under 3 meV, or for at most 16 steps (twice, if those still gain over 30), in PBEsol from the ground state's orbitals, and then in each other functional from the last one's. That aims at the state which grows out of the ground state, though where the hole pulls an empty level down, electrons can drift into it. Charges are Bader's, from critic2, and count the hole's own. They're only a rough guide to a shift, since a hole makes its atom's basin swell, and the border between two atoms of one element moves easily. So a species' gain of Bader electrons overstates what the hole draws from the slab, most of all where its atom is bonded to the surface. A bond here is a distance within about 0.4 Å of the sum of two covalent radii.", "scale": "The calculation gives only differences, so each functional is made to match one measured line of each element, which no shift depends on: O 1s at 539.9 eV in H2O gas (as given by Ozaki et al., 2016); C 1s at 290.84 eV in CH4 gas (as given by Wang and Chong, 2025); Zn 2p3/2 at 1021.8 eV from the Fermi level in zinc (as given by the X-Ray Data Booklet), with HSE06 made to match r²SCAN on ZnMe2 gas instead. ", "known_errors": "Our lab check was on OH, water and small molecules on oxides, half of them on TiO₂. r²SCAN missed 14 measured shifts between two lines of one element in one sample by 0.30 eV on average, or 11% of their mean size (HSE06 by 0.31 eV and PBEsol by 0.29 eV), and by 1.1 at most, and had the right sign in 14 of the 14 of 0.2 eV or more. It missed 4 distances between lines of unlike elements by 0.34 eV on average, or 0.16% (HSE06 by 0.26 eV and PBEsol by 0.53 eV), and by 0.5 at most. That met our own marks. The scale of Zn is set in a metallic crystal, and carries over to other materials less well. On such scales r²SCAN's binding energies of gases were off from measurements by -0.1 to +0.1 eV for Sn, -1.2 to -0.3 eV for Ti, -1.1 to -0.3 eV for Cr, +0.3 to +0.4 eV for Fe and +0.2 to +0.9 eV for Co (at most 0.3%), and no other element was tested. A distance between such a line and another element's has that error too, and shifts between like compounds should be surer. On the molecules by which we chose the PAW files, r²SCAN's shifts differed on average from those of all-electron PySCF, whose whole core relaxes, by 0.03 eV for O (2%; 8 molecules; 0.05 eV in the final-state part alone), 0.05 eV for C (1%; 10 molecules; 0.03 eV in the final-state part alone) and 0.14 eV for Zn (6%; 3 molecules; 0.29 eV in the final-state part alone). In tests on a few insulators and semiconductors, a line moved by 0.03 eV on average and 0.16 at most with the holes twice as far apart, at the same coverage (21 holes, in PBEsol); by 0.03 eV on average and 0.10 at most with a thicker slab (9 holes, in PBEsol); by 0.01 eV on average and 0.08 at most with a finer k-mesh (15 holes, in PBEsol); by 0.03 eV on average and 0.13 at most with a cutoff of 600 eV and exact projectors (9 holes, in r²SCAN). Between our thin slabs of one compound, the distance of the substrate's own lines from each other varies by up to about 0.4 eV (0.7 in SrTiO₃). No shift of a surface species from a free molecule was checked against measurements, and such a one also has the error of the face's vacuum level. The lines are for this coverage, and include the field of the species in the other cells. In three PBEsol tests outside metals, a quarter of the coverage moved a line by 0.14 to 0.37 eV, or 14 to 27% of the species' change to the vacuum level. A line also depends on its structure: bonds 0.02 Å shorter moved one molecule's Hf 4f by 0.22 eV.", "substrate": {"about": "Its own lines are of a hole on one atom near the clean slab's middle, which is only 5 Å under its outermost atoms, moved by their initial-state shifts to the mean of that element's atoms there.", "doubt": "This polar slab has a field of its own, which tilted the inner levels by about 0.14 eV a bilayer in a PBEsol test of one ending. That lowers the top's lines against the substrate's own by roughly 0.2 eV, which isn't taken out, and can be most of a shift.", "binding_energy_eV": {"Zn 2p3/2": {"r²SCAN": 1024.07, "HSE06": 1024.06, "PBEsol": 1024.09}, "O 1s": {"r²SCAN": 533.28, "HSE06": 533.11, "PBEsol": 533.52}}, "standard_deviation_of_those_atoms'_levels_in_r²SCAN_eV": {"Zn": 0.13, "O": 0.07}, "electronic_permittivity_in_the_slab's_middle_in_r²SCAN": 4.5, "change_of_the_vacuum_level_from_the_clean_face's_in_r²SCAN_eV": 0.61}, "lines": [{"line": "O 1s", "atom": "O1", "which_is": "O in C2H3O2, bonded to C, and to Zn of the surface", "atoms_like_it_with_itself": 2, "bond_lengths_ang": {"C": [1.26], "surface Zn": [1.98]}, "height_over_the_clean_face's_outermost_heavy_atom_ang": 0.6, "binding_energy_eV": {"r²SCAN": 535.08, "HSE06": 535.03, "PBEsol": 535.13}, "shifts": [{"from": "the substrate's own line", "eV": {"r²SCAN": 1.8, "HSE06": 1.92, "PBEsol": 1.61}, "initial-state_part_in_r²SCAN_eV": 0.55, "final-state_part_in_r²SCAN_eV": 1.25}, {"from": "free AcOH's O bonded to C", "eV": {"r²SCAN": -3.11, "HSE06": -3.16, "PBEsol": -3.13}, "initial-state_part_in_r²SCAN_eV": -1.21, "final-state_part_in_r²SCAN_eV": -1.9}], "in_r²SCAN": {"bader_charge_without_and_with_the_hole_e": [-1.25, -0.73], "species'_gain_of_bader_electrons_with_the_hole": 0.19, "correction_for_the_hole's_images_already_included_eV": 3.16}}, {"line": "C 1s", "atom": "C2", "which_is": "C in C2H3O2, bonded to 2 O and C", "atoms_like_it_with_itself": 1, "bond_lengths_ang": {"O": [1.26, 1.26], "C": [1.51]}, "height_over_the_clean_face's_outermost_heavy_atom_ang": 1.2, "doubt": "Its energy was slow to settle, probably as electrons drifted into a level that the hole pulls down. So every functional's value may include some or all of that transfer, and a measured line may be split, or lie higher. ", "binding_energy_eV": {"r²SCAN": 291.8, "HSE06": 292.12, "PBEsol": 291.68}, "shifts": [{"from": "free AcOH's C bonded to 2 O and C", "eV": {"r²SCAN": -3.46, "HSE06": -3.36, "PBEsol": -3.49}, "initial-state_part_in_r²SCAN_eV": -1.47, "final-state_part_in_r²SCAN_eV": -1.99}], "in_r²SCAN": {"bader_charge_without_and_with_the_hole_e": [1.68, 0.48], "species'_gain_of_bader_electrons_with_the_hole": 0.28, "correction_for_the_hole's_images_already_included_eV": 3.18}}, {"line": "C 1s", "atom": "C3", "which_is": "C in C2H3O2, bonded to 3 H and C", "atoms_like_it_with_itself": 1, "bond_lengths_ang": {"H": [1.09, 1.09, 1.09], "C": [1.51]}, "height_over_the_clean_face's_outermost_heavy_atom_ang": 2.7, "binding_energy_eV": {"r²SCAN": 288.79, "HSE06": 288.85, "PBEsol": 288.76}, "shifts": [{"from": "free AcOH's C bonded to 3 H and C", "eV": {"r²SCAN": -2.78, "HSE06": -2.75, "PBEsol": -2.8}, "initial-state_part_in_r²SCAN_eV": -1.5, "final-state_part_in_r²SCAN_eV": -1.28}], "in_r²SCAN": {"bader_charge_without_and_with_the_hole_e": [-0.01, -1.09], "species'_gain_of_bader_electrons_with_the_hole": 0.14, "correction_for_the_hole's_images_already_included_eV": 3.52}}, {"line": "Zn 2p3/2", "atom": "Zn4", "which_is": "surface Zn bonded to 3 O, and to O of the species", "atoms_like_it_with_itself": 2, "bond_lengths_ang": {"O": [2.0, 2.02, 2.04], "species O": [2.05]}, "height_over_the_clean_face's_outermost_heavy_atom_ang": -1.1, "binding_energy_eV": {"r²SCAN": 1024.36, "HSE06": 1024.41, "PBEsol": 1024.3}, "shifts": [{"from": "the substrate's own line", "eV": {"r²SCAN": 0.29, "HSE06": 0.35, "PBEsol": 0.21}, "initial-state_part_in_r²SCAN_eV": -0.06, "final-state_part_in_r²SCAN_eV": 0.35}], "in_r²SCAN": {"bader_charge_without_and_with_the_hole_e": [1.33, 1.92], "range_of_the_like_atoms'_initial-state_shifts_from_this_one_eV": [0.0, 0.08], "correction_for_the_hole's_images_already_included_eV": 2.88}}, {"line": "O 1s", "atom": "O5", "which_is": "surface O bonded to H and 2 Zn", "atoms_like_it_with_itself": 1, "bond_lengths_ang": {"H": [0.96], "Zn": [2.03, 2.04]}, "height_over_the_clean_face's_outermost_heavy_atom_ang": 0.1, "binding_energy_eV": {"r²SCAN": 534.33, "HSE06": 534.25, "PBEsol": 534.4}, "shifts": [{"from": "the substrate's own line", "eV": {"r²SCAN": 1.06, "HSE06": 1.14, "PBEsol": 0.87}, "initial-state_part_in_r²SCAN_eV": 0.03, "final-state_part_in_r²SCAN_eV": 1.03}], "in_r²SCAN": {"bader_charge_without_and_with_the_hole_e": [-1.25, -0.85], "correction_for_the_hole's_images_already_included_eV": 2.96}}, {"line": "Zn 2p3/2", "atom": "Zn6", "which_is": "surface Zn bonded to 4 O", "atoms_like_it_with_itself": 1, "bond_lengths_ang": {"O": [1.95, 1.97, 1.98, 2.03]}, "height_over_the_clean_face's_outermost_heavy_atom_ang": -1.3, "binding_energy_eV": {"r²SCAN": 1024.34, "HSE06": 1024.38, "PBEsol": 1024.31}, "shifts": [{"from": "the substrate's own line", "eV": {"r²SCAN": 0.27, "HSE06": 0.32, "PBEsol": 0.22}, "initial-state_part_in_r²SCAN_eV": 0.08, "final-state_part_in_r²SCAN_eV": 0.19}], "in_r²SCAN": {"bader_charge_without_and_with_the_hole_e": [1.28, 1.86], "correction_for_the_hole's_images_already_included_eV": 2.83}}, {"line": "Zn 2p3/2", "atom": "Zn7", "which_is": "surface Zn bonded to 4 O", "atoms_like_it_with_itself": 1, "bond_lengths_ang": {"O": [1.98, 1.98, 1.98, 2.1]}, "height_over_the_clean_face's_outermost_heavy_atom_ang": -1.3, "binding_energy_eV": {"r²SCAN": 1024.82, "HSE06": 1024.9, "PBEsol": 1024.75}, "shifts": [{"from": "the substrate's own line", "eV": {"r²SCAN": 0.75, "HSE06": 0.84, "PBEsol": 0.66}, "initial-state_part_in_r²SCAN_eV": 0.53, "final-state_part_in_r²SCAN_eV": 0.22}], "in_r²SCAN": {"bader_charge_without_and_with_the_hole_e": [1.29, 1.85], "correction_for_the_hole's_images_already_included_eV": 2.81}}], "agreement_of_the_functionals": {"shifts_whose_sign_they_agree_on": 8, "shifts_whose_sign_they_disagree_on": 0, "their_mean_span": "0.15 eV, or 9% of the shifts' mean size"}, "clean_face's_top_atoms'_binding_energies_in_r²SCAN_eV": ["O bonded to H and 3 Zn, 0.0 Å deep: 534.63", "Zn bonded to 5 O, 1.1 Å deep: 1024.53", "Zn bonded to 4 O, 1.4 Å deep: 1024.38", "O bonded to 4 Zn, 1.7 Å deep: 533.29", "O bonded to 4 Zn, 2.1 Å deep: 533.06"], "structure": {"about": "In Å, with z along the outward normal. The atoms with lines are numbered, and the rest of the species and the slab's nearest atoms follow.", "cell_ang": [[11.174, 0.0, 0.0], [-5.587, 9.677, 0.0], [0.0, 0.0, 24.0]], "atoms": ["O1 0.00 0.00 0.00", "C2 -0.34 -1.05 0.61", "C3 -0.67 -0.89 2.08", "Zn4 -0.28 -3.05 -1.75", "O5 -3.23 0.22 -0.48", "Zn6 -3.04 -1.21 -1.92", "Zn7 -0.30 3.59 -1.93", "O -0.46 -2.21 0.12", "H -0.61 -1.83 2.61", "H -1.70 -0.51 2.13", "H -0.03 -0.14 2.54", "H -4.00 0.21 0.11", "O -2.11 -2.81 -2.52", "O -4.92 -1.35 -2.47", "O 0.79 5.17 -2.42", "O 0.74 1.95 -2.36", "O -1.90 0.22 -2.70", "O -2.13 3.24 -2.58", "Zn -0.11 0.19 -1.97", "O 0.77 -4.66 -2.35", "O 0.81 -1.49 -2.48", "Zn -3.06 1.63 -1.95", "O -1.29 4.91 -0.64", "H -1.34 -4.36 0.26", "O -1.42 -4.77 -0.61", "H -1.36 4.77 0.31", "Zn 2.68 -4.73 -1.97", "Zn 2.69 5.14 -1.95", "Zn -6.00 0.24 -1.81", "O -4.93 1.85 -2.46", "Zn 0.76 5.11 -4.42", "Zn -4.86 -1.37 -4.43", "O -0.19 3.48 -5.07", "Zn -5.94 -2.96 -1.81", "Zn 0.74 1.87 -4.40"]}, "run_times": ["the ground state of a slab in VASP, in PBEsol and then r²SCAN and then HSE06, with its answer to a field (119 atoms): 1,808 s on 16 vCPUs (AMD EPYC).", "a core hole of a slab in VASP, in PBEsol and then r²SCAN and then HSE06, 7 runs (119 atoms): 1,229 to 1,628 s each on 16 vCPUs (AMD EPYC, Intel Xeon)."]}